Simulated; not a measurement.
{"formula": "RbKPb2Sb2", "space_group": "P3m1", "property": "relaxed structure and formation energy", "method": {"name": "r²SCAN+rVV10", "program": "dft"}, "notes": ["A learned potential took the relaxation's first steps, and DFT finished it. No distortion of lower symmetry was looked for, except any that an order of spins or orbitals brings, so the crystal may be unstable against one.", "The values with spin–orbit coupling rest on a further run, with no atom moved. All the others leave it out.", "The hull is built from a list of measured and predicted phases of these elements, in the same method. Most of those were relaxed by a learned potential and then loosely by DFT, which in a few left the potential's cell as it was.", "Without spin–orbit coupling, which lowers free atoms of Tl, Pb, Bi and Po, the cohesive energy is too high.", "A label such as Pb1 counts that element's sites, in the structure's order.", "The formation energy is relative to bcc Rb, bcc K, fcc Pb and rhombohedral Sb.", "Our list of phases has no other structure of this formula, so none was compared.", "Its two gaps alone don't show whether spin–orbit coupling has inverted the bands.", "Without spin–orbit coupling, the gap in r²SCAN+rVV10 of a compound of Pb, Bi or Po can be far wider than the real one, as it is in PbTe and Bi₂Te₃.", "With spin–orbit coupling a gap in r²SCAN+rVV10 is usually too narrow, unless the bands are inverted, so it needn't be nearer the real one than the gap without."], "caution": "Some of these results are doubtful; see the notes after them.", "values": {"formation_energy_eV_per_atom": -0.411, "energy_above_hull_meV_per_atom": 1, "cohesive_energy_eV_per_atom": 2.67, "band_gap_eV": 0.55, "gap_is_direct": false, "least_direct_gap_eV": 0.71, "density_g_per_cm3": 5.63, "volume_Å3_per_atom": 38.47, "magnetic_order": "none", "formation_energy_with_spin_orbit_eV_per_atom": -0.407, "band_gap_with_spin_orbit_eV": 0.22, "least_direct_gap_with_spin_orbit_eV": 0.27, "dimensions_of_bonding": 3, "is_polar": true, "nearest_neighbours_Å": {"Pb–Sb": 3.0, "K–Sb": 3.47, "Rb–Sb": 3.59}, "neighbours": {"Rb": "3 Sb at 3.59 Å, 3 Pb at 3.79 Å and 6 Rb at 4.55 Å [1 more Sb at 4.17 Å]", "K": "3 Sb at 3.47 Å and 3 Pb at 3.65 Å [1 more Sb at 3.98 Å]", "Pb1": "3 Sb at 3.00 Å and 3 Rb at 3.79 Å", "Pb2": "3 Sb at 3.00 Å and 3 K at 3.65 Å", "Sb1": "3 Pb at 3.00 Å and 3 K at 3.47 Å", "Sb2": "3 Pb at 3.00 Å and 3 Rb at 3.59 Å"}, "lowest_mixture_of_other_formulas": [{"formula": "KPbSb", "space_group": "P6_3mc", "share_of_atoms": 0.5, "formation_energy_eV_per_atom": -0.409, "structure_is_by_analogy": true}, {"formula": "RbPbSb", "space_group": "Pnma", "share_of_atoms": 0.5, "formation_energy_eV_per_atom": -0.416, "structure_is_from": "OQMD"}], "energy_above_that_mixture_meV_per_atom": 1}, "structure": {"cell": {"a": 4.553, "c": 12.855}, "sites": [["Rb", "1a", 0, 0, 0], ["K", "1b", "1/3", "2/3", 0.5007], ["Pb", "1c", "2/3", "1/3", 0.2122], ["Pb", "1c", "2/3", "1/3", 0.6982], ["Sb", "1a", 0, 0, 0.3245], ["Sb", "1b", "1/3", "2/3", 0.8102]], "relaxed_in": "r²SCAN+rVV10", "before_relaxation": {"source": "a calculated one from the Open Quantum Materials Database", "space_group": "P3m1", "cell": {"a": 4.639, "c": 13.2}, "sites": [["Rb", "1a", 0, 0, 0], ["K", "1b", "1/3", "2/3", 0.4987], ["Pb", "1c", "2/3", "1/3", 0.2139], ["Pb", "1c", "2/3", "1/3", 0.7046], ["Sb", "1a", 0, 0, 0.3239], ["Sb", "1b", "1/3", "2/3", 0.8144]]}}, "notes_on_the_results": {"notes": ["With a gap as narrow as this crystal's, r²SCAN+rVV10 can put the wrong valley lowest, as it does in Ge.", "The relaxed crystal is itself among the listed phases, one from OQMD.", "No moments survive from a start with parallel spins.", "The band gap is indirect, from a point near k = (0.07, 0.03, 0.02) to Γ. At their nearest, the two edges' k-points lie 0.14 Å⁻¹ apart. The least direct gap lies at a point near k = (0.05, 0, 0). Here k is in the reciprocal axes of the conventional cell."], "on_the_method": {"known_error": "On compounds with a large volume per atom in our tests, it missed measured formation enthalpies by 0.06 eV per atom and volumes by 1.7% on average. Its competing phases and elements may have used any of our builds. Put on one zero, their energies agreed within 0.13 meV per atom in nine of ten, but about one magnetic run in fifty ended in another state."}}, "run_times": {"relaxation_and_ground_state": ["The learned potential PET-MAD, first guess at the structure, which DFT may not use (6 atoms): 9 s on 4 vCPUs (Intel Xeon).", "r²SCAN+rVV10 single point, 2 runs (6 atoms): 5 s (72 k-points) and 17 s (50 k-points, spin-polarised) on 4 vCPUs (Intel Xeon).", "r²SCAN+rVV10 relaxation (6 atoms, 144 k-points, 6 steps): 28 s on 4 vCPUs (Intel Xeon).", "r²SCAN+rVV10 relaxation (6 atoms, 192 k-points, 6 steps): 13 s on 16 vCPUs (Intel Xeon).", "r²SCAN+rVV10 single point with band energies, 5 runs (6 atoms, 144 k-points): from 9 s (bands at 11 k-points) to 21 s (bands at 70 k-points) on 4 vCPUs (Intel Xeon), summing to 71 s.", "r²SCAN+rVV10+SOC single point with band energies, 2 runs (6 atoms, 72 k-points): 5 s (with a search for the band edges over many further k-points) and 12 s (bands at 10 k-points) on 16 vCPUs.", "Together these used 17 vCPU-minutes."]}}